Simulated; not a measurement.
{"material": "amorphous Sb₃₉Ge₂₃Te₂₃Se₁₅", "family": "selector and phase-change alloys", "design": {"base": "Sb", "second": "Te", "second_percent": 23, "third": "Ge", "third_percent": 23, "fourth": "Se", "fourth_percent": 15}, "nominal_atomic_percent": {"Ge": 23.0, "Sb": 39.0, "Se": 15.0, "Te": 23.0}, "method": "One cell of this glass, which learned potentials quenched from the melt and DFT then relaxed. One cell's values scatter about the glass's. The melts were cooled under a load, which was chosen to bring six trial glasses near their measured densities. So fast a quench leaves more disorder than a real glass has, and the composition may really crystallise or unmix. The cells were relaxed in r²SCAN+rVV10 at one k-point, without spin, first by VASP and then more tightly by our DFT code, which moved this cell's atoms by up to 0.06 Å. The density, the neighbours, the spectrum and HSE06's levels are our DFT code's, of the cells as it left them. The moduli, the formation energy and any dielectric constant are VASP's, of the cells as VASP had left them. A cell counts as relaxed if no force is over 0.15 eV/Å. A learned potential proposes how the ions follow a strain or a field, and directions in which it slides are pinned. That can leave one cell's modulus a fifth too high. The moduli are Voigt's averages, an upper bound. Neighbours are counted within 0.4 Å of the sum of their covalent radii but not across four-membered rings, and their means are over the atoms. The mean bond length averages each kind of bond's median. The formation energy is from the elements' crystals and molecules, whose runs had their own cutoff and k-meshes, with no correction. The electrons' responses are plain r²SCAN's. The spectrum is our DFT code's, of independent electrons on a 2×2×2 mesh, with the empty bands raised by HSE06's shift. Tauc's line is fitted where α is 100,000 to 400,000 per cm. The index is at 1550 nm, from that spectrum alone. The index leaves out the defects' absorption, below the Tauc gap or under 0.25 eV in r²SCAN. A nearly gapless cell's index can be a fifth from the others'. In plain r²SCAN this cell's gap is 0.30 eV at Γ, but 0.02 eV on the spectrum's mesh, so a gap at Γ overstates its band gap.", "check_against_measurements": {"summary": "Against measurements on chalcogenide films and glasses, this method's mean error, and its root-mean-square error in a change, were: density 3% low and 4% (32 cases, and 1 with no value); Young's modulus 14% low and 20% (32 cases); index 7% high and 11% (18 cases); dielectric constant κ 4% high and 24% (8 cases, and 2 with no value); Tauc gap 22% low and 29% (27 cases). Over amorphous materials of all sorts, they were 1% high and 2% for 50 bond lengths, and 1% high and 13% for 53 coordination numbers. Between like materials the Tauc gap did no better than predicting no change. There were too few cases to judge dielectric constant κ. No formation energy or thermal conductivity was compared. The check didn't have our DFT code's relaxation, spectra and levels, so the errors with those are untested.", "properties": {"density": {"bar": "met", "least_change_taken_as_resolved": "10%"}, "Young's modulus": {"bar": "missed, with an error in a change of 20%, against a bar of 13% and 44% for predicting no change", "least_change_taken_as_resolved": "22%"}, "refractive index": {"bar": "missed, with an error in a change of 11%, against a bar of 3.5% and 22% for predicting no change", "least_change_taken_as_resolved": "13%"}, "mean bond length": {"bar": "missed, with an error in a change of 2.7% among films, against a bar of 2% and 22% for predicting no change", "least_change_taken_as_resolved": "4%"}, "mean coordination number": {"bar": "missed, with an error in a change of 13% (15% among films), against a bar of 10% and 69% for predicting no change", "least_change_taken_as_resolved": "17%"}}, "failed": {"Tauc gap, between like materials": "an error in a change of 29%, against a bar of 9% and 24% for predicting no change"}}, "atoms_in_the_cell": {"Ge": 23, "Sb": 40, "Se": 15, "Te": 23}, "density_g_per_cm3": 5.679, "youngs_modulus_gpa": null, "mean_coordination": 3.01, "mean_bond_length_angstrom": 2.75, "formation_energy_ev_per_atom": 0.027, "refractive_index": 5.114, "bulk_modulus_gpa": null, "shear_modulus_gpa": null, "hse06_gap_between_levels_at_gamma_ev": 0.419, "failures": ["It gave no response to a field. As VASP had left it, its gap in r²SCAN is under 0.25 eV, which is too narrow for a finite field."], "structure_from_the_learned_potential": {"cubic_cell_side_angstrom": 14.585, "positions_angstrom": {"Ge": [[3.337, 2.105, 2.344], [12.29, 9.868, 14.496], [14.328, 4.055, 6.46], [6.107, 7.772, 9.227], [11.323, 2.107, 7.094], [8.951, 5.225, 14.53], [12.776, 4.612, 1.976], [11.515, 6.103, 0.359], [3.815, 13.444, 3.348], [5.534, 3.893, 7.574], [5.677, 4.078, 5.104], [1.989, 5.193, 3.793], [10.876, 3.71, 11.803], [12.872, 5.627, 5.145], [9.438, 12.094, 14.399], [8.553, 9.635, 2.218], [2.369, 12.813, 11.475], [5.585, 2.327, 3.347], [5.423, 6.214, 3.849], [7.105, 4.4, 11.112], [14.294, 3.543, 13.276], [0.28, 13.453, 2.229], [11.118, 13.281, 6.834]], "Sb": [[10.706, 9.517, 5.359], [2.796, 9.338, 7.604], [7.588, 3.668, 2.152], [12.732, 12.518, 11.916], [4.199, 12.846, 0.799], [3.016, 13.97, 9.081], [1.5, 11.883, 0.493], [5.178, 6.71, 1.219], [10.981, 10.519, 10.314], [11.961, 14.055, 4.399], [1.086, 12.824, 6.022], [14.415, 9.806, 12.877], [7.149, 7.714, 5.325], [4.409, 9.503, 1.473], [8.146, 13.848, 1.736], [9.769, 12.267, 3.602], [1.022, 7.758, 14.569], [8.333, 9.995, 6.989], [4.718, 1.374, 10.266], [7.165, 12.622, 10.325], [2.054, 2.74, 10.292], [4.072, 10.636, 10.912], [3.173, 4.849, 8.566], [13.812, 13.332, 9.333], [11.202, 7.11, 6.949], [8.195, 1.509, 13.418], [1.602, 9.549, 2.226], [4.999, 11.936, 8.478], [14.203, 4.797, 9.033], [12.827, 0.011, 0.911], [2.238, 8.373, 10.27], [8.93, 1.55, 5.468], [1.708, 0.428, 3.89], [6.572, 1.427, 7.874], [6.116, 14.489, 4.28], [13.627, 7.64, 8.487], [12.416, 8.252, 11.388], [9.632, 1.584, 2.505], [13.819, 11.847, 4.065], [0.064, 14.318, 13.135]], "Se": [[12.936, 5.535, 12.979], [4.63, 0.568, 6.386], [13.639, 1.754, 6.423], [3.207, 7.146, 4.271], [2.786, 4.372, 1.71], [9.465, 7.821, 3.706], [0.914, 11.35, 10.026], [4.767, 7.647, 7.132], [11.591, 3.939, 3.909], [12.397, 8.097, 1.515], [11.106, 0.235, 8.673], [11.607, 11.913, 1.113], [10.382, 2.922, 14.218], [14.404, 6.133, 3.212], [1.995, 3.66, 5.601]], "Te": [[0.606, 8.101, 6.22], [11.419, 4.213, 8.782], [3.399, 0.92, 0.009], [6.5, 10.152, 3.966], [6.694, 10.396, 12.004], [10.243, 13.752, 12.435], [4.283, 6.338, 10.72], [7.445, 5.476, 8.461], [2.123, 4.271, 12.632], [3.51, 8.617, 13.494], [13.28, 1.787, 11.634], [9.175, 5.94, 11.899], [3.263, 11.435, 4.901], [7.549, 7.89, 0.359], [6.327, 3.6, 13.976], [9.495, 8.384, 9.093], [10.142, 9.404, 13.053], [8.58, 12.98, 6.254], [12.506, 11.207, 7.779], [14.301, 2.596, 1.193], [8.676, 2.191, 10.674], [8.311, 4.385, 5.058], [5.733, 14.18, 12.227]]}}, "structure_relaxed_by_dft": {"cubic_cell_side_angstrom": 14.608, "positions_angstrom": {"Ge": [[3.14, 2.175, 2.421], [12.377, 9.923, 14.304], [14.456, 4.094, 6.602], [6.118, 7.854, 9.242], [11.41, 2.202, 7.267], [8.922, 5.183, 0.008], [12.902, 4.611, 2.09], [11.546, 6.033, 0.461], [3.783, 13.563, 3.317], [5.607, 3.942, 7.66], [5.813, 4.15, 5.203], [2.002, 5.288, 3.78], [10.974, 3.641, 11.924], [12.985, 5.609, 5.277], [9.389, 11.891, 14.432], [8.628, 9.45, 1.947], [1.592, 13.471, 10.844], [5.469, 2.462, 3.424], [5.496, 6.2, 3.76], [7.285, 4.357, 11.158], [14.349, 3.442, 13.405], [0.112, 13.377, 2.345], [11.024, 13.299, 6.873]], "Sb": [[10.898, 9.499, 5.318], [2.939, 9.365, 7.491], [7.513, 3.824, 2.288], [12.761, 12.526, 11.85], [4.059, 12.996, 0.732], [3.338, 14.206, 8.75], [1.402, 11.951, 0.471], [5.04, 6.772, 1.135], [11.05, 10.395, 10.32], [11.953, 14.08, 4.434], [1.117, 12.624, 6.031], [14.543, 9.617, 12.628], [7.308, 7.779, 5.044], [4.356, 9.563, 1.375], [8.061, 14.086, 1.815], [9.69, 12.402, 3.63], [0.866, 7.695, 14.593], [8.471, 9.865, 6.92], [4.904, 1.465, 10.392], [7.243, 12.616, 10.389], [2.211, 2.6, 10.49], [3.869, 10.923, 11.19], [3.184, 4.735, 8.684], [13.896, 13.487, 9.336], [11.328, 7.072, 6.953], [8.308, 1.402, 13.512], [1.545, 9.58, 2.126], [4.991, 11.888, 8.677], [14.364, 5.017, 9.136], [12.661, 14.537, 0.964], [2.358, 8.574, 10.23], [8.886, 1.634, 5.673], [1.55, 0.27, 4.069], [6.609, 1.447, 7.741], [6.169, 14.575, 4.095], [13.771, 7.765, 8.482], [12.528, 8.091, 11.246], [9.506, 1.754, 2.665], [13.651, 11.748, 4.203], [0.017, 14.198, 13.311]], "Se": [[12.948, 5.402, 13.103], [4.453, 0.756, 6.48], [13.785, 1.811, 6.746], [3.298, 7.192, 4.248], [2.625, 4.474, 1.66], [9.434, 7.59, 3.443], [0.893, 11.39, 9.681], [4.844, 7.621, 7.093], [11.708, 3.939, 4.023], [12.59, 8.11, 1.317], [11.046, 0.218, 8.742], [11.582, 11.841, 1.128], [10.397, 2.779, 14.395], [14.421, 6.262, 3.35], [2.002, 3.702, 5.549]], "Te": [[0.738, 8.217, 6.089], [11.576, 4.361, 9.039], [3.443, 1.075, 14.58], [6.597, 10.177, 3.701], [6.606, 10.342, 11.941], [10.21, 13.615, 12.485], [4.247, 6.404, 10.714], [7.498, 5.519, 8.648], [2.13, 4.256, 12.737], [3.487, 8.381, 13.495], [13.385, 1.711, 11.729], [9.332, 5.915, 11.978], [3.356, 11.43, 4.778], [7.422, 7.788, 0.077], [6.443, 3.536, 14.155], [9.436, 8.344, 9.139], [10.089, 9.524, 13.061], [8.456, 12.934, 6.301], [12.234, 11.029, 7.538], [14.295, 2.495, 1.275], [8.783, 2.141, 10.71], [8.487, 4.456, 5.25], [5.692, 14.122, 12.266]]}}, "structure_as_vasp_had_left_it": {"cubic_cell_side_angstrom": 14.617, "positions_angstrom": {"Ge": [[3.143, 2.164, 2.416], [12.362, 9.926, 14.32], [14.458, 4.099, 6.599], [6.123, 7.871, 9.249], [11.401, 2.203, 7.274], [8.912, 5.201, 0.002], [12.909, 4.621, 2.087], [11.545, 6.041, 0.459], [3.791, 13.565, 3.325], [5.615, 3.935, 7.669], [5.814, 4.141, 5.21], [2.003, 5.285, 3.782], [10.99, 3.659, 11.926], [12.991, 5.63, 5.283], [9.383, 11.919, 14.442], [8.617, 9.469, 1.952], [1.595, 13.483, 10.849], [5.476, 2.462, 3.419], [5.497, 6.196, 3.768], [7.298, 4.368, 11.162], [14.36, 3.448, 13.406], [0.119, 13.39, 2.343], [11.041, 13.304, 6.875]], "Sb": [[10.904, 9.515, 5.31], [2.936, 9.383, 7.502], [7.532, 3.832, 2.291], [12.772, 12.54, 11.856], [4.082, 12.995, 0.735], [3.337, 14.189, 8.748], [1.411, 11.964, 0.461], [5.028, 6.761, 1.135], [11.058, 10.41, 10.33], [11.966, 14.083, 4.426], [1.11, 12.621, 6.039], [14.538, 9.63, 12.654], [7.303, 7.783, 5.056], [4.352, 9.564, 1.374], [8.082, 14.093, 1.81], [9.699, 12.394, 3.633], [0.835, 7.699, 0.014], [8.467, 9.886, 6.916], [4.906, 1.441, 10.395], [7.26, 12.585, 10.396], [2.205, 2.598, 10.48], [3.859, 10.924, 11.209], [3.187, 4.742, 8.68], [13.903, 13.49, 9.329], [11.332, 7.089, 6.969], [8.322, 1.409, 13.519], [1.537, 9.599, 2.142], [4.993, 11.862, 8.685], [14.38, 5.012, 9.143], [12.673, 14.563, 0.962], [2.354, 8.569, 10.245], [8.906, 1.63, 5.677], [1.557, 0.27, 4.082], [6.637, 1.44, 7.779], [6.181, 14.584, 4.107], [13.791, 7.775, 8.5], [12.526, 8.09, 11.257], [9.535, 1.756, 2.662], [13.663, 11.739, 4.191], [0.035, 14.218, 13.314]], "Se": [[12.961, 5.415, 13.108], [4.509, 0.726, 6.479], [13.77, 1.814, 6.723], [3.297, 7.19, 4.261], [2.625, 4.472, 1.657], [9.435, 7.611, 3.448], [0.884, 11.386, 9.707], [4.845, 7.635, 7.096], [11.706, 3.96, 4.023], [12.585, 8.121, 1.333], [11.059, 0.214, 8.751], [11.583, 11.854, 1.125], [10.411, 2.79, 14.399], [14.433, 6.27, 3.351], [2.001, 3.697, 5.554]], "Te": [[0.728, 8.232, 6.089], [11.579, 4.383, 9.031], [3.472, 1.07, 14.578], [6.579, 10.185, 3.709], [6.597, 10.322, 11.964], [10.212, 13.633, 12.483], [4.257, 6.403, 10.723], [7.504, 5.531, 8.643], [2.139, 4.252, 12.737], [3.465, 8.358, 13.512], [13.395, 1.721, 11.723], [9.342, 5.939, 11.977], [3.359, 11.429, 4.791], [7.414, 7.792, 0.082], [6.449, 3.555, 14.153], [9.431, 8.362, 9.14], [10.074, 9.54, 13.067], [8.463, 12.949, 6.306], [12.246, 11.029, 7.545], [14.308, 2.497, 1.275], [8.8, 2.151, 10.707], [8.494, 4.459, 5.248], [5.721, 14.11, 12.275]]}}, "notes_on_the_results": {"why_null": "Values of youngs_modulus_gpa, bulk_modulus_gpa and shear_modulus_gpa that aren't known to be sound are left out."}, "run_times": ["melt and quench on a learned NEP in LAMMPS, and an anneal on PET-MAD-S 1.6, 6 runs (99 to 101 atoms): 763 to 1,038 s each on 4 vCPUs (AMD EPYC, Intel Xeon).", "r²SCAN+rVV10 relaxation in our DFT code, 6 runs (99 to 101 atoms): 82 to 189 s each on 8 vCPUs (AMD EPYC).", "r²SCAN optical spectrum and HSE06 levels in our DFT code, 6 runs (99 to 101 atoms): 138 to 341 s each on 16 vCPUs (AMD EPYC, Intel Xeon)."]}